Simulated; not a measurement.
{"formula": "C6H14N4O8S2", "space_group": "Cc", "property": "spin–orbit splittings at the band edges", "method": {"name": "r²SCAN with spin–orbit coupling", "program": "dft", "known_error": "In our tests on 11 semiconductors with no atom heavier than tellurium, r²SCAN's split-off energies were typically 5% under the measured ones (in Carrier and Wei, arXiv:cond-mat/0403409), while its gaps are usually too narrow, and its spin splittings have had only one test against measurement (Sakano et al., arXiv:1205.3005)."}, "notes": ["The bands, and so the gap, were made self-consistent with spin–orbit coupling, with no atom moved.", "Coordinates of k are in the reciprocal axes of the conventional cell.", "The remaining notes are on the crystal's structure and ground state.", "In a crystal of molecules, the gap in r²SCAN+rVV10 was typically 35 to 45% narrower than by G₀W₀ in our tests."], "structure": {"cell": {"a": 9.184, "b": 17.846, "c": 7.258, "beta": 104.81}, "sites": [["C", "4a", 0, 0.0293, 0], ["C", "4a", 0.0112, 0.1609, 0.916], ["C", "4a", 0.0783, 0.0918, 0.9582], ["C", "4a", 0.2828, 0.3898, 0.4643], ["C", "4a", 0.3501, 0.4594, 0.5046], ["C", "4a", 0.3618, 0.3295, 0.4177], ["H", "4a", -0.0028, 0.0822, 0.536], ["H", "4a", 0.0734, 0.2073, 0.8765], ["H", "4a", 0.0556, 0.37, 0.3367], ["H", "4a", 0.0894, 0.4319, 0.5188], ["H", "4a", 0.1167, 0.3398, 0.5662], ["H", "4a", 0.152, 0.0517, 0.4758], ["H", "4a", 0.1831, 0.2507, 0.3619], ["H", "4a", 0.2071, 0.3647, 0.9365], ["H", "4a", 0.2547, 0.0424, 0.8709], ["H", "4a", 0.2861, 0.133, 0.9483], ["H", "4a", 0.292, 0.0649, 0.1045], ["H", "4a", 0.285, 0.5054, 0.5391], ["H", "4a", 0.318, 0.2375, 0.2445], ["H", "4a", 0.3489, 0.2167, 0.4778], ["O", "4a", 0.005, 0.2074, 0.3478], ["O", "4a", 0.0357, 0.4828, 0.0905], ["O", "4a", 0.0588, 0.3871, 0.8571], ["O", "4a", 0.2368, 0.2622, 0.7273], ["O", "4a", 0.3162, 0.0622, 0.3516], ["O", "4a", 0.322, 0.3495, 0.989], ["O", "4a", 0.3776, 0.2169, 0.0355], ["O", "4a", 0.4434, 0.142, 0.6143], ["N", "4a", 0.0698, 0.0389, 0.542], ["N", "4a", 0.1268, 0.3817, 0.4721], ["N", "4a", 0.237, 0.0821, 0.9663], ["N", "4a", 0.2973, 0.2553, 0.3721], ["S", "4a", 0.3623, 0.2772, 0.8915], ["S", "4a", 0.4651, 0.0824, 0.4792]], "relaxed_in": "r²SCAN+rVV10", "starting_structure": "a measured one from the Crystallography Open Database"}, "values": {"r²SCAN_gap_without_the_coupling_eV": 3.82, "r²SCAN_gap_with_the_coupling_eV": 3.82, "valence_top_at": "zone-boundary point k = (0, 1, 0)", "conduction_bottom_at": "zone-boundary point k = (0, 1, 0)", "valence_spin_splitting_meV": 0, "valence_spin_splitting_coefficient_α_eV_Å": "under 0.05", "conduction_spin_splitting_meV": 0, "conduction_spin_splitting_coefficient_α_eV_Å": "under 0.05"}, "ground_state": {"method": "r²SCAN+rVV10", "program": "dft", "energy_above_hull_meV_per_atom": 116, "magnetic_order": "none"}, "notes_on_the_results": {"notes": ["Without the coupling, neither edge is a threefold level that lies clear of the other bands, so no split-off energy is given.", "Spins at the valence edge: the band's two branches lie within 1 meV of each other. Near the zone-boundary point k = (0, 1, 0) they have no splitting that is linear in k, or one with a coefficient under 0.05 eV Å.", "Spins at the conduction edge: the band's two branches lie within 1 meV of each other. Near the zone-boundary point k = (0, 1, 0) they have no splitting that is linear in k, or one with a coefficient under 0.05 eV Å."]}, "run_times": {"this_property": ["r²SCAN single point, 2 runs (68 atoms): 22 s (20 k-points) and 62 s (80 k-points) on 16 vCPUs (Intel Xeon).", "r²SCAN single point with band energies, 2 runs (68 atoms, 20 k-points): 17 s (bands at 15 k-points) and 72 s (bands at 49 k-points) on 16 vCPUs.", "r²SCAN+SOC single point with band energies (68 atoms, 20 k-points, with a search for the band edges over many further k-points): 1.8 min on 16 vCPUs (AMD EPYC).", "Together these used 75 vCPU-minutes."]}}